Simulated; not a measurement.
{"formula": "ScSb3S6", "space_group": "P2_1/m", "property": "vacancy", "of": {"defect": "Sc vacancy", "ends_as": "Sb on Sc's site beside a vacancy of Sb", "charge": 0}, "method": {"name": "r²SCAN+rVV10 supercell, relaxed in a fixed cell", "program": "dft", "known_error": "In 25 pure metals the vacancy's energy was 0.3 eV from the measured one on average and up to 1.1 eV off, and five vacancies other than O's in compounds with a gap were 0.2 to 1.1 eV too low; no alloy or metallic compound was checked, and of magnetic compounds only two oxides, whose O vacancies were 0.3 and 0.9 eV too high."}, "notes": ["It is in a supercell of 60 atoms that repeats every 11.0 Å.", "In the compound the chemical potential of Sc is at most its element's, and wherever it is lower, the vacancy costs less by as much.", "This functional tends to spread holes that may really be localised, with a distortion and a deep level, and no starting structure was made to localise a single one.", "Only the neutral defect was calculated, though in a crystal with a gap a charged one may cost less.", "The values leave out spin–orbit coupling.", "The remaining notes are on the crystal's structure and ground state.", "Without spin–orbit coupling, a narrow gap in r²SCAN+rVV10 of a compound of Sb, Te, Hg or Tl can be too wide as well as too narrow."], "caution": "Some of these results are doubtful; see the notes after them.", "values": {"formation_energy_with_its_atom_put_in_its_element_eV": 6.22, "the_same_with_no_atom_moved_eV": 7.93, "element_as": "hcp Sc (space group P6_3/mmc, ferromagnetic in r²SCAN+rVV10, unlike the real metal; the moments lower that metal by about 40 meV per Sc atom)", "change_of_net_moment_muB": null}, "structure": {"cell": {"a": 10.998, "b": 3.721, "c": 11.532, "beta": 97.74}, "sites": [["Sc", "2e", 0.1814, 0.25, 0.0227], ["Sb", "2e", 0.3367, 0.25, 0.4043], ["Sb", "2e", 0.5734, 0.25, 0.1648], ["Sb", "2e", 0.9869, 0.25, 0.7122], ["S", "2e", 0.1138, 0.25, 0.4342], ["S", "2e", 0.2728, 0.25, 0.7954], ["S", "2e", 0.6306, 0.25, 0.4496], ["S", "2e", 0.6298, 0.25, 0.9667], ["S", "2e", 0.7981, 0.25, 0.8036], ["S", "2e", 0.9544, 0.25, 0.1003]], "relaxed_in": "r²SCAN+rVV10", "starting_structure": "a calculated one from the Alexandria database"}, "ground_state": {"method": "r²SCAN+rVV10", "program": "dft", "energy_above_hull_meV_per_atom": 50, "magnetic_order": "none"}, "notes_on_the_results": {"notes": ["In the unrelaxed cell, electrons or holes crowd the bands, for which our own rough estimate has taken 0.59 eV off. Without such corrections, relaxing gains 2.12 eV.", "Relaxing moves the nearest atoms: 8 S by 0.04 to 0.31 Å outwards. That counts only the distance from the site, and the whole move is up to 0.78 Å. One Sb atom moves into the empty site and leaves its own, so the defect is an antisite beside a vacancy of Sb. The distances that shorten by 0.4 Å or more, to under 3.6 Å, are 1 S–S from 3.37 to 2.07 Å, 1 S–Sb from 4.35 to 2.58 Å, 1 S–Sb from 5.73 to 2.70 Å, 1 S–Sb from 4.45 to 2.90 Å, 1 S–Sb from 5.12 to 3.29 Å, 1 S–Sb from 6.64 to 3.30 Å and 1 more, which may include new bonds.", "It has no moment in this cell, where both spins share an odd number of electrons equally, though a lone vacancy would have at least one unpaired. The crystal's gap in r²SCAN+rVV10 is 0.96 eV, and the vacancy leaves 1.0 holes in the valence band or near it. Electrons or holes crowd the band of so small a cell, and an estimate of that, 0.18 eV, has been taken off the energy. Even so, the vacancy's energy can lie 0.5 eV from a lone one's.", "A learned potential (PET-OMat) gave DFT its first guess. It also pushed the atoms around this vacancy to look for other minima, and the lowest that it reached in that way led DFT to a higher form. Eight further starting structures for DFT had a new bond between two of the vacancy's anions, or one anion moved into the empty site. Those gave no clearly lower form. The potential also relaxed nearby atoms of other elements into the empty site. Only its lowest result was a further starting structure for DFT, with one Sb moved in from 4.1 Å away. That led to the lowest form, in which that Sb ends 0.7 Å from the site. A form with the site still empty could persist behind a barrier, which wasn't calculated. Such a search can miss a still lower form. Also relaxed: the same site from a pushed guess, 0.48 eV higher (its largest move is S's 0.86 Å and its shortest new contact is S–S at 2.09 Å); the same site from its first guess, 0.89 eV higher (its largest move is Sb's 0.49 Å); the same site from a starting structure with bonded anions, 1.09 eV higher (its largest move is S's 1.27 Å and its shortest new contact is S–S at 2.11 Å); the same site from a starting structure with bonded anions, 1.19 eV higher; the same site from a starting structure with an anion in the empty site, 1.24 eV higher; the same site from a starting structure with bonded anions, 1.26 eV higher; the same site from a starting structure with an anion in the empty site, 1.61 eV higher; the same site from a starting structure with an anion in the empty site, 1.87 eV higher; the same site from a starting structure with an anion in the empty site, 2.11 eV higher. Part of that comparison is only on the relaxation's coarser k-points."]}, "run_times": {"this_property": ["The learned potential PET-OMat, relaxations of a supercell with a vacancy (59 atoms, 1 defect position): 65 s on 16 vCPUs (AMD EPYC).", "r²SCAN+rVV10 relaxation in a fixed cell, 14 runs (59 atoms, 8 k-points): from 42 s (8 steps) to 2.5 min (spin-polarised, 8 steps) on 16 vCPUs, summing to 21 min.", "r²SCAN+rVV10 single point, 25 runs: from 18 s (20 atoms, 108 k-points) to 1.9 min (59 atoms, 36 k-points) on 16 vCPUs, summing to 24 min.", "r²SCAN+rVV10 single point (20 atoms, 24 k-points): 25 s on 4 vCPUs (Intel Xeon).", "r²SCAN+rVV10 relaxation in a fixed cell, 2 runs (8 k-points): 41 s (59 atoms, 6 steps) and 1.8 min (60 atoms, 7 steps) on 16 vCPUs (Intel Xeon).", "r²SCAN+rVV10 single point, 4 runs (59 atoms, 8 k-points, spin-polarised): 4.0 to 8.1 min each on 4 vCPUs (Intel Xeon), summing to 26 min.", "r²SCAN+rVV10 single point (59 atoms, 36 k-points): 6.2 min on 16 vCPUs (Intel Xeon).", "Together these used 16 vCPU-hours.", "Its runs, timed or not, include those on the perfect crystal, but not any shared ones behind its element's energy.", "Besides those, the learned potential PET-OMat, relaxations with an atom of another element moved into the empty site: 5 min on 16 vCPUs (Intel Xeon), for 64 vacancies at once."]}}